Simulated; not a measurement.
{"formula": "Ba3V4O13", "space_group": "C2/c", "property": "surface energy and band edges", "of": {"face": "(1 0 0)", "termination": "Ba, with 2 O at 0.57 Å beneath it as cut"}, "method": {"name": "r²SCAN on a slab, with HSE06 for the band edges that are marked so", "program": "dft", "known_error": "In our tests on ten faces, ionisation energies were on average 0.4 eV off in HSE06 and 0.8 in r²SCAN, and up to 1.1 and 1.7 too low (MgO), and seven faces' affinities 0.3 and 0.4 eV off on average, and up to 0.9 and 1.2; the surface energy is untested."}, "notes": ["The slab is bare and stoichiometric. A learned potential (PET-OMat) chose its cut and starting positions, from which r²SCAN relaxed it, with its middle held. A reconstruction may have been missed.", "The remaining notes are on the crystal's structure and ground state.", "In our tests on thirteen oxides of pentavalent V, the gap in r²SCAN was from 13% narrower than the measured one to 30% wider, and more often wider."], "structure": {"cell": {"a": 15.966, "b": 8.878, "c": 10.243, "beta": 111.6}, "sites": [["Ba", "4e", 0, 0.1001, 0.25], ["Ba", "8f", 0.2028, 0.1713, 0.6899], ["V", "8f", 0.0904, 0.1929, -0.0018], ["V", "8f", 0.1108, 0.4769, 0.3646], ["O", "4e", 0, 0.4228, 0.25], ["O", "8f", 0.0198, 0.1585, 0.5459], ["O", "8f", 0.1107, 0.3933, -0.0063], ["O", "8f", 0.1297, 0.096, 0.8914], ["O", "8f", 0.1438, 0.1379, 0.166], ["O", "8f", 0.162, 0.3188, 0.4357], ["O", "8f", 0.1668, 0.4517, 0.7725]], "relaxed_in": "r²SCAN", "starting_structure": "a measured one from the Crystallography Open Database", "slab": {"atoms": 120, "thickness_A": 22.3, "surface_cell": {"a": 8.88, "b": 10.24, "gamma": 90.0}}}, "values": {"surface_energy_J_per_m2": 0.4, "ionisation_energy_eV": 5.88, "electron_affinity_eV": 2.5, "ionisation_energy_hse06_eV": 6.62, "electron_affinity_hse06_eV": 2.05, "gap_at_face_eV": 3.38, "tensile_surface_stress_averaged_over_directions_N_per_m": 0.1, "outer_atoms_move_out_from_slab_middle_A": {"Ba": -0.34}}, "ground_state": {"method": "r²SCAN", "program": "dft", "energy_above_hull_meV_per_atom": 2, "magnetic_order": "none"}, "notes_on_the_results": {"notes": ["The cut breaks 13.2 Ba–O (2.77 to 2.90 Å) bonds per nm², besides 3.3 Ba–O (3.55 Å) contacts, for the two new faces together."]}, "run_times": {"this_property": ["The learned potential PET-OMat, first guess at the structure, which DFT may not use (40 atoms): 13 s on 4 vCPUs (AMD EPYC).", "The learned potential PET-OMat, screening and relaxations of candidate slabs, 4 runs: from 2.4 min (at most 128 atoms, 1 face) to 14 min (at most 128 atoms, 12 faces) on 16 vCPUs (AMD EPYC), summing to 27 min.", "r²SCAN relaxation in a fixed cell, 6 runs (4 k-points, cell with vacuum): from 35 s (80 atoms, 6 steps) to 2.6 min (120 atoms, 11 steps) on 16 vCPUs, summing to 10 min.", "r²SCAN single point, 11 runs: from 9 s (40 atoms, 24 k-points) to 2.0 min (120 atoms, 6 k-points, cell with vacuum) on 16 vCPUs, summing to 8.8 min.", "r²SCAN single point with band energies, 3 runs (120 atoms, cell with vacuum): from 89 s (9 k-points, bands at 17 k-points) to 2.3 min (6 k-points, bands at 17 k-points) on 16 vCPUs (AMD EPYC), summing to 5.4 min.", "r²SCAN single point with band energies (40 atoms, 12 k-points, bands at 1 k-point): 12 s on 4 vCPUs (AMD EPYC).", "HSE06 single point with band energies (40 atoms, 12 k-points, bands at 3 k-points): 32 s on 32 vCPUs (AMD EPYC).", "HSE06 single point, 2 runs (80 atoms, 4 k-points, cell with vacuum): 85 to 96 min each on 32 vCPUs (AMD EPYC).", "Together these used 110 vCPU-hours.", "These runs were for 3 cuts of its faces together."]}}